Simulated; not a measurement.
{"formula": "MgHfFe4", "space_group": "F-43m", "property": "electric field gradients and quadrupole couplings", "method": {"name": "r²SCAN", "program": "dft", "known_error": "In our tests on 74 crystals, none a known magnet or with a U, 83 quadrupole couplings lay typically 10% from the measured ones, but small ones can be far off, and in four salts with nearly degenerate d orbitals Fe's Mössbauer splittings were mostly 1.6 to 3 times too large."}, "notes": ["The gradients are for atoms at rest. Vzz is the tensor's principal value of largest size.", "Spin–orbit coupling is left out, which can move the gradients at and beside Hf. In our tests it moved some heavy elements' by next to nothing, and Bi's in Bi₂Se₃ by over half.", "The gradients are those of the magnetic state, whose order, uneven filling of the orbitals or slight distortion can give a site a gradient or an asymmetry that the structure's symmetry forbids. Where it makes a site's atoms differ, the largest is given.", "The remaining notes are on the crystal's structure and ground state.", "r²SCAN puts the magnetic metals Cr, Fe and Co too low in energy beside many of their compounds, so one that has been made can seem unstable, most of all where that element is among its competing phases.", "r²SCAN can give a metal moments that are too large, or that the real one lacks, and can choose the wrong order."], "values": {"sites": {"Mg": {"Vzz_1e21_V_per_m2": 0.0}, "Hf": {"Vzz_1e21_V_per_m2": 0.0}, "Fe": {"Vzz_1e21_V_per_m2": -7.14, "asymmetry": 0.0, "Vzz_axis": "along ⟨111⟩"}}}, "structure": {"cell": {"a": 6.99}, "sites": [["Mg", "4a", 0, 0, 0], ["Hf", "4c", 0.25, 0.25, 0.25], ["Fe", "16e", 0.624, 0.624, 0.624]], "relaxed_in": "r²SCAN", "starting_structure": "a calculated one from the Alexandria database"}, "ground_state": {"method": "r²SCAN", "program": "dft", "energy_above_hull_meV_per_atom": 96, "magnetic_order": "ferrimagnetic"}, "notes_on_the_results": {"notes": ["Among the atoms of Fe, Vzz lies along 4 different directions.", "By Löwdin's projections, Fe's d orbitals hold 6.82 electrons, and dxy + dx²−y² − (dxz + dyz)/2 − dz² is −0.09, with z along the axis of Vzz. These counts move charge from anions to cations, so they compare only between sites with like neighbours, and to about 0.03 electron. A positive imbalance makes Vzz more positive, but uneven p orbitals, which aren't counted, often outweigh it."]}, "run_times": {"this_property": ["r²SCAN single point with electric field gradients (6 atoms, 17×17×17 k-mesh, spin-polarised): 36 s on 16 vCPUs (AMD EPYC).", "r²SCAN single point with electric field gradients (6 atoms, 13×13×13 k-mesh, spin-polarised): 99 s on 4 vCPUs (Intel Xeon).", "r²SCAN single point (6 atoms, 1,024 k-points, spin-polarised): 58 s on 4 vCPUs (Intel Xeon).", "Together these used 20 vCPU-minutes."]}}